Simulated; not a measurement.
{"formula": "Ta2W2O11", "space_group": "R-3m", "property": "surface energy and band edges", "of": {"face": "(0 0 0 1)", "termination": "O, with W at 1.72 Å beneath it as cut"}, "method": {"name": "r²SCAN+rVV10 on a slab, with HSE06 for the band edges that are marked so", "program": "dft", "known_error": "In our tests on ten faces, ionisation energies were on average 0.4 eV off in HSE06 and 0.8 in r²SCAN, and up to 1.1 and 1.7 too low (MgO), and seven faces' affinities 0.3 and 0.4 eV off on average, and up to 0.9 and 1.2; the surface energy is untested."}, "notes": ["Layers, chains or molecules can stay where the learned potential left them, with forces under the limit, so the outer atoms' moves are unsure.", "The cut isn't flat, but goes round some atoms.", "The cut breaks no bond between nearest neighbours.", "The slab is bare and stoichiometric. A learned potential (PET-OMat) chose its cut and starting positions, from which r²SCAN+rVV10 relaxed it, with its middle held. A reconstruction may have been missed.", "The remaining notes are on the crystal's structure and ground state.", "In a wide-gap oxide of Ti, V, Nb, Ta, Mo or W, the gap in r²SCAN+rVV10 is typically 0 to 15% below the measured edge of absorption, by our tests.", "With spin–orbit coupling a gap in r²SCAN+rVV10 is usually too narrow, so it needn't be nearer the real one than the gap without."], "values": {"surface_energy_J_per_m2": 0.31, "cleavage_energy_meV_per_A2": 38.1, "ionisation_energy_eV": 9.32, "electron_affinity_eV": 5.95, "ionisation_energy_hse06_eV": 10.09, "electron_affinity_hse06_eV": 5.75, "gap_at_face_eV": 3.36, "tensile_surface_stress_averaged_over_directions_N_per_m": -0.5, "outer_atoms_move_out_from_slab_middle_A": {"O": -0.02}}, "structure": {"cell": {"a": 5.644, "c": 24.981}, "sites": [["Ta", "6c", 0, 0, 0.1271], ["W", "6c", 0, 0, 0.3843], ["O", "6c", 0, 0, 0.3153], ["O", "9d", 0.5, 0, 0.5], ["O", "18h", 0.1611, 0.8389, 0.0754]], "relaxed_in": "r²SCAN+rVV10", "starting_structure": "a calculated one from the Open Quantum Materials Database", "slab": {"atoms": 45, "thickness_A": 25.0, "surface_cell": {"a": 5.64, "b": 5.64, "gamma": 120.0}}}, "ground_state": {"method": "r²SCAN+rVV10", "program": "dft", "energy_above_hull_meV_per_atom": 58, "magnetic_order": "none"}, "notes_on_the_results": {"notes": ["The values leave out spin–orbit coupling, which takes the crystal's gap from 3.36 to 3.21 eV, and can move both band edges."]}, "run_times": {"this_property": ["The learned potential PET-OMat, first guess at the structure, which DFT may not use (15 atoms): 9 s on 4 vCPUs (AMD EPYC).", "The learned potential PET-OMat, screening and relaxations of candidate slabs (at most 128 atoms, 13 faces): 10 min on 16 vCPUs (AMD EPYC).", "r²SCAN+rVV10 relaxation in a fixed cell, 2 runs (9 k-points, cell with vacuum): 9 s (30 atoms, 5 steps) and 15 s (45 atoms, 4 steps) on 16 vCPUs (AMD EPYC).", "r²SCAN+rVV10 single point, 3 runs: from 8 s (15 atoms, 48 k-points) to 17 s (30 atoms, 16 k-points, cell with vacuum) on 4 vCPUs (AMD EPYC), summing to 39 s.", "r²SCAN+rVV10 single point (45 atoms, 16 k-points, cell with vacuum): 9 s on 16 vCPUs (AMD EPYC).", "r²SCAN+rVV10 single point with band energies (45 atoms, 16 k-points, bands at 12 k-points, cell with vacuum): 15 s on 16 vCPUs (AMD EPYC).", "r²SCAN+rVV10 single point with band energies, 2 runs (15 atoms, bands at 1 k-point): 5 s (25 k-points) and 5 s (32 k-points) on 4 vCPUs (AMD EPYC).", "HSE06 single point with band energies (15 atoms, 25 k-points, bands at 2 k-points): 14 s on 16 vCPUs (AMD EPYC).", "HSE06 single point (30 atoms, 9 k-points, cell with vacuum): 96 s on 16 vCPUs (AMD EPYC).", "Together these used 3.5 vCPU-hours."]}}